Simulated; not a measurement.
{"formula": "HgBeTe2", "space_group": "P-4m2", "property": "piezoelectric response", "method": {"name": "r²SCAN+rVV10, from the Berry phases and stresses of strained cells, the Born charges and the vibrations at Γ, at 0 K, with the response to a field in r²SCAN", "program": "dft", "known_error": "In our tests of r²SCAN on three crystals like wurtzite, d₃₃ was 2 to 20% from the measured one, and a soft crystal's coefficients, or those whose electrons' and atoms' parts largely cancel, can be much further off."}, "notes": ["The coefficients are the independent ones of one domain, in Voigt's notation, with x along a and y in the plane of a and b. e is for a held strain, and d for a free crystal. Both change sign in the inverted crystal.", "The values leave out spin–orbit coupling.", "The remaining notes are on the crystal's structure and ground state.", "Without spin–orbit coupling, a narrow gap in r²SCAN+rVV10 of a compound of Sb, Te, Hg or Tl can be too wide as well as too narrow.", "With spin–orbit coupling a gap in r²SCAN+rVV10 is usually too narrow, so it needn't be nearer the real one than the gap without."], "caution": "Some of these results are doubtful; see the notes after them.", "structure": {"cell": {"a": 4.238, "c": 6.248}, "sites": [["Hg", "1a", 0, 0, 0], ["Be", "1c", 0.5, 0.5, 0.5], ["Te", "2g", 0, 0.5, 0.2919]], "relaxed_in": "r²SCAN+rVV10", "starting_structure": "a calculated one from the Open Quantum Materials Database"}, "values": {"largest_longitudinal_e_C_per_m2": 0.17, "largest_longitudinal_d_pC_per_N": null, "largest_shear_d_pC_per_N": null, "size_of_hydrostatic_d_pC_per_N": 0.0, "largest_longitudinal_g_mV_m_per_N": 22.1, "largest_thickness_coupling_k2_percent": 0.2, "largest_shear_thickness_coupling_k2_percent": null, "largest_clamped_film_e31f_C_per_m2": 0.18, "largest_harvesting_figure_GPa": 0.24, "e_C_per_m2": {"e15": -0.18, "e31": -0.08}, "d_pC_per_N": null, "elastic_constants_GPa": {"C11": 84.4, "C12": 25.7, "C13": 42.1, "C33": 76.8, "C44": 28.0, "C66": 14.6}}, "ground_state": {"method": "r²SCAN+rVV10", "program": "dft", "energy_above_hull_meV_per_atom": 52, "magnetic_order": "none"}, "notes_on_the_results": {"notes": ["Strain coefficients, for a free crystal, as calculated but too unsure to count: d₁₅ = −6.3 and d₃₁ = −1.4 pC/N.", "The longitudinal e is largest in size along (x, y, z) = (0.82, 0.00, 0.58), at −0.17 C/m². Of that, +0.86 comes from the electrons with the atoms held, and −1.03 from the atoms' shifts.", "A plate's most nearly longitudinal thickness vibration has a coupling k² of up to 0.2%, with the plate's normal along (x, y, z) = (0.81, 0.00, 0.58). Along it, the static permittivity with the cell held is 15.1, and the stiffness against stretching is 90 GPa. A shear thickness vibration's k² is too unsure to count as a result, since a small error in the forces would change it by more than a quarter.", "In a film that its substrate holds in the plane, the transverse coefficient e₃₁,f, which is the charge on its faces for a stretch in the plane, is up to 0.18 C/m² in size, with the film's normal along (x, y, z) = (0.81, 0.00, 0.58). With that normal, e₃₁,f is +0.18 C/m² for a stretch along (x, y, z) = (−0.58, 0.00, 0.81), against +0.11 for one across that. Of the +0.18, −0.84 comes from the electrons with the atoms held, and +1.02 from the atoms' shifts, to which the vibration at 40 cm⁻¹ (59% Te and 37% Hg, by kinetic energy) gives +0.62. The harvesting figure e₃₁,f²/ε is up to 0.24 GPa, with the normal along (x, y, z) = (0.81, 0.00, 0.59), where the film's relative permittivity is 15.2.", "The strain coefficients d are too unsure to count one by one, since together they would change by more than a quarter with C₁₁, C₂₂, … C₆₆ each 1 GPa stiffer and the vibrations stiffer by their likely error. Most of that change comes from the vibrations, the lowest of which is at 40 cm⁻¹. So stiffened, the largest longitudinal d would be 2.2 pC/N and the largest shear coefficient would be 4.4 pC/N. A plate's largest voltage coefficient g is less sensitive, and is 22.1 mV m/N in size, with the field along (x, y, z) = (0.79, 0.00, 0.61). The crystal isn't polar, so an equal pressure on all sides gives no polarisation.", "Those oversensitive figures came out as follows: the shear k² 0.8%, the largest longitudinal d 3.0 pC/N and the largest shear coefficient 6.3 pC/N.", "The electrons' and the atoms' parts largely cancel, so e and the figures that follow from it are rough."]}, "run_times": {"this_property": ["r²SCAN+rVV10 finite-difference Γ-point phonons with their ground state (4 atoms, 192 k-points): 17 s on 16 vCPUs (AMD EPYC).", "r²SCAN DFPT permittivity and Born charges with their ground state (4 atoms, 192 k-points, 1,296-point k-mesh for the density and further k-points of its own for the field's response): 2.2 min on 4 vCPUs (Intel Xeon).", "r²SCAN+rVV10 single point with Berry-phase polarisation, 5 runs (4 atoms, 384 k-points): 14 to 25 s each on 4 vCPUs (Intel Xeon), summing to 1.7 min.", "Together these used 20 vCPU-minutes."]}}